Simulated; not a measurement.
{"formula": "RbCoF3", "space_group": "Pm-3m", "property": "relaxed structure and ground state", "method": {"name": "r²SCAN+U (U = 2.3 eV on Co)", "program": "dft", "in_general": "The crystal is relaxed with density functional theory in a plane-wave PAW code, using r²SCAN+U, with spin. That is r²SCAN, a meta-GGA functional, with Dudarev's U of 1.4 eV on Ti, 1 eV on V, 1 eV on Cr, 1.7 eV on Mn, 2.5 eV on Fe, 2.3 eV on Co, 2.4 eV on Ni, 2.7 eV on Mo and 3 eV on W. DFT starts from a learned potential's guess (PET-MAD or PET-OMat) where that lies near the starting structure, and from the starting structure too where the guess goes far. A few collinear magnetic orders are tried wherever a moment survives, and the relaxation keeps the starting symmetry unless such an order, or an order of the orbitals, lowers it. All this is at 0 K, for perfectly ordered crystals, without zero-point energy, spin–orbit coupling or long-range dispersion forces. Each U acts on the metal's d orbitals, made orthogonal to its neighbours' orbitals. Shinagawa et al. fitted the values to oxides' enthalpies and cathodes' voltages (2026, arXiv:2611.35542), and we refitted V's and Fe's to measured enthalpies, since theirs act on other orbitals and are too strong on these. With a U the d electrons can settle in several states. So where a magnetic ion's electrons have a choice of orbitals, or a magnet has little or no gap, the DFT code searches for the lowest state within the cell. Where its orbitals have less symmetry than the crystal, the atoms are free to follow. Bonding puts some charge into orbitals that are formally empty, most often under 0.4 of an electron for each orbital and spin, but up to about 0.75 in those that point at the anions around trivalent or tetravalent Mn or Ni. So a d shell's printed occupations add up to more than its ion's count, by about 0.3 for a divalent ion in an oxide, 1 for a trivalent one, 2 for a tetravalent one, and 2 to 4.5 where it is formally empty.", "caveats": ["The reference energies of O₂, F₂, Cl₂ and each metal with a U, and most values of U, were fitted to measured formation enthalpies, which may have included this crystal's."]}, "caution": "Some of these results are doubtful; see the notes after them.", "structure": {"cell": {"a": 4.123}, "sites": [["Rb", "1a", 0, 0, 0], ["Co", "1b", 0.5, 0.5, 0.5], ["F", "3c", 0, 0.5, 0.5]], "relaxed_in": "r²SCAN+U (U = 2.3 eV on Co)", "starting_structure": "a calculated one from the Materials Cloud three-dimensional crystals database, as copied in the data set Massive Atomic Diversity", "before_relaxation": {"space_group": "Pm-3m", "cell": {"a": 4.081}, "sites": [["Rb", "1a", 0, 0, 0], ["Co", "1b", 0.5, 0.5, 0.5], ["F", "3c", 0, 0.5, 0.5]]}}, "values": {"volume_Å3_per_atom": 14.01, "density_g_per_cm3": 4.77, "formation_energy_eV_per_atom": -2.68, "band_gap_eV": 3.91, "least_direct_gap_eV": 3.91, "magnetic_order": "antiferromagnetic", "net_spin_moment_μB_per_formula_unit": 0.0, "largest_atomic_spin_moment_μB": 2.64}, "notes_on_the_results": {"notes": ["Relaxed RbCoF₃: space group Pm-3m, 5 atoms in the primitive cell, 14.01 Å³ per atom, 4.77 g/cm³", "Neighbours: Rb has 12 F at 2.92 Å [RbF₁₂ cuboctahedron]. Co has 6 F at 2.06 Å [CoF₆ octahedron]. F has 2 Co at 2.06 Å (180° apart) and 4 Rb at 2.92 Å. The shortest Rb–Co distance is 3.57 Å.", "Formation energy: −2.680 eV per atom, from bcc Rb (space group Im-3m), Co's fitted energy and F₂'s fitted energy.", "Magnetism: antiferromagnetic, with no net moment. Spins are opposed in all of the Co–Co pairs at 4.12 Å and in none at 5.83 Å. The spins form alternating (111) layers, 2.4 Å apart. The pairs that F bridges at over 140° are Co–F–Co at 4.12 Å (180°), all opposed. The moments within atomic spheres, whose radii are about 0.4 of each atom's shortest bond and so grow with it, are Co ±2.64 μB.", "This is the lowest state found from six collinear starts. On the structure relaxed from parallel spins, rougher runs with fewer k-points give the states these energies in meV per Co, by the share of Co–Co pairs that are opposed: this order (all at 4.13 Å), −44; 2/3 at 4.13 Å, −30; 1/3 at 4.13 Å, −15.5; parallel, 0. With each relaxed and with the full k-points, this state lies 44 meV per Co below parallel spins. The list leaves out the state without moments, which lies at +2537.", "Occupations of the d shells' natural orbitals, out of 1 for each spin, with U = 2.3 eV on Co: Co, majority 1.00 × 3, 0.99 × 2 and minority 1.00 × 2, 0.09 × 2, 0.03.", "These electrons may settle in several states, and this is the lowest that a search found in this cell. Their orbitals have less symmetry than the starting structure, and the atoms were free to follow. A run that starts from free atoms' orbitals, with high parallel spins, ends instead in a metal. That lies 224 meV per atom above the lowest state that a search of the orbitals finds, with both on a starting guess that a learned potential had relaxed and DFT hadn't.", "Band gap (r²SCAN+U): 3.91 eV, direct. That is in the zone of the magnetic cell, which is twice as large as the crystal's primitive cell and folds its bands."]}, "run_times": {"this_calculation": ["r²SCAN+U single point, 3 runs (5 atoms, 128 k-points, spin-polarised): 8 to 16 s each on 4 vCPUs (Intel Xeon), summing to 34 s.", "r²SCAN+U search for the lowest filling of the orbitals, 3 runs (spin-polarised, light settings): from 7 s to 58 s (both of those: 10 atoms, 16 k-points) on 4 vCPUs, summing to 84 s.", "r²SCAN+U single point, 13 runs: from 3 s (10 atoms, 50 k-points, spin-polarised, light settings) to 15 s (10 atoms, 64 k-points, spin-polarised, light settings) on 4 vCPUs, summing to 98 s.", "r²SCAN+U relaxation, 2 runs (5 atoms, 128 k-points, spin-polarised): 17 s (6 steps) and 20 s (4 steps) on 4 vCPUs (Intel Xeon).", "r²SCAN+U relaxation, 4 runs (spin-polarised): from 5 s (5 atoms, 9×9×9 k-mesh, 2 steps) to 34 s (10 atoms, 300 k-points, 2 steps) on 16 vCPUs, summing to 68 s.", "r²SCAN+U single point with band energies (10 atoms, 7×7×7 k-mesh, bands at 60 k-points, spin-polarised): 6 s on 16 vCPUs (AMD EPYC).", "r²SCAN+U single point with band energies (10 atoms, 7×7×7 k-mesh, bands at 19 k-points, spin-polarised): 26 s on 4 vCPUs (Intel Xeon).", "Together these used 38 vCPU-minutes."]}}